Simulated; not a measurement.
{"formula": "Ba2Sc2O5", "space_group": "P4/mmm", "property": "infrared spectrum", "method": {"name": "r²SCAN, from the harmonic vibrations at Γ and the Born charges", "program": "dft", "known_error": "In our tests of r²SCAN on 200 measured infrared and Raman lines of 41 crystals, half of the frequencies were within 1.6% and nine in ten within 7%, soft ones worst, but no intensity was compared with a measurement."}, "notes": ["By symmetry, the optical modes are 2A1g + B1g + 3Eg, seen in Raman spectra alone; 4A2u + 5Eu, seen in infrared spectra alone; and B2u, seen in neither.", "Only a few kinds of bond are examined in naming a mode's motion, so it may also stretch others.", "The lines are at their harmonic, transverse frequencies. Stability away from Γ wasn't calculated. Intensities are areas, averaged over directions and for a mole of the formula as it's written. A relative one has the largest as 100, and is null where symmetry forbids the line. Brackets give the direction of the field that is absorbed. Only the main shares of the kinetic energy are given.", "The remaining notes are on the crystal's structure and ground state.", "The gap in r²SCAN is typically 20 to 30% too narrow, by our tests."], "caution": "The crystal's structure or ground state is in some doubt; see the notes after the results.", "values": {"infrared_active_lines": 9, "strongest_line_cm-1": 286, "its_intensity_km_per_mol": 4258, "total_intensity_km_per_mol": 8799, "highest_polar_longitudinal_frequency_cm-1": 800, "lines": [{"frequency_cm-1": 78, "symmetry": "A2u (∥ c)", "relative_intensity": 9, "raman_active": false, "kinetic_energy": "Ba 57%, O 31%"}, {"frequency_cm-1": 86, "symmetry": "Eu (⊥ c)", "relative_intensity": 3, "raman_active": false, "kinetic_energy": "Ba 96%"}, {"frequency_cm-1": 141, "symmetry": "B2u", "relative_intensity": null, "raman_active": false, "kinetic_energy": "O 100%"}, {"frequency_cm-1": 154, "symmetry": "Eu (⊥ c)", "relative_intensity": 14, "raman_active": false, "kinetic_energy": "Ba 39%, O 36%, Sc 24%"}, {"frequency_cm-1": 156, "symmetry": "Eg", "relative_intensity": null, "raman_active": true, "kinetic_energy": "Sc 57%, O 43%"}, {"frequency_cm-1": 162, "symmetry": "A2u (∥ c)", "relative_intensity": 5, "raman_active": false, "kinetic_energy": "Ba 79%"}, {"frequency_cm-1": 221, "symmetry": "B1g", "relative_intensity": null, "raman_active": true, "kinetic_energy": "O 100%"}, {"frequency_cm-1": 241, "symmetry": "Eu (⊥ c)", "relative_intensity": 1, "raman_active": false, "kinetic_energy": "O 96%"}, {"frequency_cm-1": 278, "symmetry": "A1g", "relative_intensity": null, "raman_active": true, "kinetic_energy": "O 52%, Sc 48%"}, {"frequency_cm-1": 286, "symmetry": "Eu (⊥ c)", "relative_intensity": 100, "raman_active": false, "kinetic_energy": "Sc 50%, O 49%", "motion": "stretches Sc–O"}, {"frequency_cm-1": 292, "symmetry": "Eg", "relative_intensity": null, "raman_active": true, "kinetic_energy": "O 60%, Sc 40%", "motion": "stretches Sc–O"}, {"frequency_cm-1": 323, "symmetry": "A2u (∥ c)", "relative_intensity": 20, "raman_active": false, "kinetic_energy": "O 51%, Sc 47%"}, {"frequency_cm-1": 446, "symmetry": "Eu (⊥ c)", "relative_intensity": 35, "raman_active": false, "kinetic_energy": "O 97%", "motion": "stretches Sc–O"}, {"frequency_cm-1": 446, "symmetry": "Eg", "relative_intensity": null, "raman_active": true, "kinetic_energy": "O 97%", "motion": "stretches Sc–O"}, {"frequency_cm-1": 489, "symmetry": "A1g", "relative_intensity": null, "raman_active": true, "kinetic_energy": "Sc 52%, O 48%"}, {"frequency_cm-1": 739, "symmetry": "A2u (∥ c)", "relative_intensity": 19, "raman_active": false, "kinetic_energy": "O 88%", "motion": "stretches Sc–O"}]}, "structure": {"cell": {"a": 4.143, "c": 8.227}, "sites": [["Ba", "1a", 0, 0, 0], ["Ba", "1b", 0, 0, 0.5], ["Sc", "2h", 0.5, 0.5, 0.2389], ["O", "1c", 0.5, 0.5, 0], ["O", "4i", 0, 0.5, 0.2791]], "relaxed_in": "r²SCAN", "starting_structure": "a calculated one from the Alexandria database"}, "ground_state": {"method": "r²SCAN", "program": "dft", "energy_above_hull_meV_per_atom": 48, "magnetic_order": "none"}, "notes_on_the_results": {"notes": ["The Born charges, as means over directions and each element's atoms, are 2.69 for Ba, 3.76 for Sc and −2.58 for O. A line's dipole needn't follow from the mean Born charges, since their principal values run from 2.32 to 3.54 for Ba, from 2.82 to 4.23 for Sc and from −3.65 to −1.81 for O.", "The remaining notes are on the crystal's structure and ground state.", "Another structure of this formula, one from the Materials Project in space group Pbam, lies 29 meV per atom below the crystal."]}, "run_times": {"this_property": ["r²SCAN DFPT Γ-point phonons, permittivity and Born charges with their ground state (9 atoms, 100 k-points, further k-points of its own for the field's response): 20 s on 16 vCPUs (AMD EPYC)."]}}